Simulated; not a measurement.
{"material": "amorphous La₀.₆Si₀.₄O₁.₄₆N₀.₁₆ on 4H-SiC", "family": "amorphous insulators on GaN and silicon carbide", "design": {"channel": "4H-SiC", "host": "La", "guest": "Si", "share": 0.4, "nitrogen": 0.1}, "what": "one cell of amorphous La₀.₆Si₀.₄O₁.₄₆N₀.₁₆", "formula": "La24N6O59Si16", "method": "Quenched from the melt with the learned potential PET-MAD, which also gave the vibrations, and relaxed with its cell in r²SCAN (our DFT code). The gap with vibrations is from one snapshot, so its difference from the gap at rest is noisy. A gap is at Γ. It passes over one filled level for every 20 anions, and up to as many empty ones that are spread over fewer than ten atoms. The optical permittivity is from r²SCAN in VASP.", "check_against_measurements": {"summary": "Barriers for holes were compared with 18 photoemission values from three groups, mostly of simple oxides on GaN. A change of insulator within one group's values was 0.63 eV off, against 1.03 eV for predicting no change, but among the metal oxides alone it was hardly better than predicting no change. Barriers for electrons failed the same check (1.6 eV off, no better than no change), and oxynitrides, the interface's own dipole and the other properties are unchecked.", "properties": {"barrier for holes": {"bar": "missed, with an error in a change of 0.63 eV, where 0.5 was allowed and predicting no change gives 1.03", "least_change_taken_as_resolved": "0.65 eV"}}, "failed": {"barrier for electrons": "an error in a change of 1.63 eV, against a bar of 0.50 and 1.60 for predicting no change"}}, "known_limit": "Against 12 measured cases on GaN and SiC, ten of this method's conduction edges were within about 0.8 eV, as often high as low. MgO's was about 3 eV too low, and that of an oxide of Al and Ti 1.5 eV too high. So a change in the barrier for electrons between insulators was no better than predicting none.", "caveats": ["By our own rule, a cell is partly crystallised if its cations' strongest Bragg peak is over half a perfect crystal's. Glassy ones have 0.15 to 0.4 of it, and some lie between.", "The hybrid's gaps of these glasses can miss those of real films by about 2 eV either way. Silica's is 9.9 eV against a measured 8.9 (Afanas'ev and Stesmans, 2000), and MgO's barriers on GaN are 2.3 eV for holes and 0.1 for electrons, against a measured 1.2 and 2.8 (Supardan and colleagues, 2019)."], "quench_ps": 13.8, "partly_crystallised": false, "density_g_cm3": 4.916, "optical_permittivity_zz": 3.555, "gap_ev": {"r2scan": 3.839, "hse06": 4.841, "dielectric_dependent_pbe0": 5.851, "dielectric_dependent_pbe0_with_vibrations": 5.689}, "cations": {"La": {"anions_around": 6.917, "median_bond_angstrom": 2.552}, "Si": {"anions_around": 4.0, "median_bond_angstrom": 1.646}}, "largest_force_left_ev_angstrom": 0.029, "structure_from_learned_potential": {"lattice_angstrom": [[11.732, 0.0, 0.0], [0.0, 11.732, 0.0], [0.0, 0.0, 11.732]], "sites_fractional": [["O", 0.8039, 0.4978, 0.5586], ["La", 0.3358, 0.4573, 0.5872], ["Si", 0.9853, 0.6681, 0.8887], ["Si", 0.3373, 0.8615, 0.9271], ["La", 0.4838, 0.9638, 0.5377], ["La", 0.2309, 0.2151, 0.3923], ["O", 0.7683, 0.6025, 0.2367], ["O", 0.3205, 0.382, 0.4077], ["O", 0.4214, 0.7723, 0.9934], ["N", 0.2888, 0.1247, 0.619], ["O", 0.3145, 0.4216, 0.7931], ["O", 0.7909, 0.0178, 0.6276], ["Si", 0.911, 0.1107, 0.0295], ["Si", 0.4248, 0.4465, 0.8723], ["O", 0.5995, 0.8719, 0.7518], ["Si", 0.5506, 0.9709, 0.8366], ["La", 0.1178, 0.8264, 0.1508], ["Si", 0.6683, 0.0311, 0.0536], ["La", 0.1583, 0.7413, 0.6626], ["La", 0.6002, 0.1493, 0.3086], ["O", 0.0877, 0.617, 0.8051], ["O", 0.9563, 0.7762, 0.2442], ["O", 0.4283, 0.6043, 0.3573], ["O", 0.4718, 0.2748, 0.2087], ["N", 0.4056, 0.9687, 0.8542], ["La", 0.7902, 0.1741, 0.7767], ["La", 0.6533, 0.4775, 0.7127], ["O", 0.6169, 0.9354, 0.9604], ["O", 0.2303, 0.9313, 0.4928], ["Si", 0.4296, 0.6672, 0.487], ["O", 0.8, 0.1397, 0.4227], ["O", 0.56, 0.1182, 0.0744], ["Si", 0.1918, 0.0169, 0.5955], ["O", 0.7824, 0.692, 0.4643], ["O", 0.9522, 0.68, 0.6091], ["La", 0.1147, 0.2984, 0.0726], ["O", 0.5256, 0.5785, 0.549], ["La", 0.9824, 0.5615, 0.2327], ["Si", 0.1647, 0.2079, 0.6423], ["O", 0.3913, 0.4589, 0.0078], ["O", 0.6227, 0.7259, 0.13], ["O", 0.7738, 0.3769, 0.8655], ["N", 0.3081, 0.6592, 0.5642], ["Si", 0.5901, 0.2723, 0.5512], ["La", 0.3605, 0.1038, 0.1279], ["O", 0.9038, 0.5523, 0.8957], ["O", 0.1435, 0.4625, 0.179], ["O", 0.9729, 0.5501, 0.4263], ["O", 0.248, 0.784, 0.8536], ["La", 0.4244, 0.7502, 0.2108], ["O", 0.7003, 0.9828, 0.1812], ["O", 0.8849, 0.3849, 0.2861], ["O", 0.549, 0.1476, 0.5133], ["O", 0.8798, 0.9355, 0.4331], ["O", 0.5816, 0.0987, 0.7925], ["La", 0.1328, 0.0378, 0.8893], ["O", 0.495, 0.3391, 0.6259], ["La", 0.8954, 0.314, 0.4911], ["La", 0.5993, 0.7159, 0.9095], ["O", 0.9815, 0.1733, 0.9273], ["O", 0.878, 0.4054, 0.0675], ["O", 0.7108, 0.6554, 0.7575], ["La", 0.8004, 0.8026, 0.6773], ["O", 0.7169, 0.2768, 0.1873], ["O", 0.5113, 0.3371, 0.8666], ["N", 0.3933, 0.0256, 0.3441], ["O", 0.6243, 0.334, 0.4301], ["O", 0.2578, 0.9275, 0.0271], ["O", 0.1491, 0.2136, 0.7772], ["O", 0.4933, 0.5575, 0.8267], ["La", 0.7729, 0.8145, 0.2963], ["Si", 0.7816, 0.0176, 0.49], ["La", 0.6407, 0.5258, 0.3937], ["Si", 0.6682, 0.5949, 0.1402], ["O", 0.1652, 0.017, 0.2903], ["O", 0.9272, 0.7796, 0.8358], ["O", 0.1569, 0.3335, 0.5878], ["O", 0.9219, 0.2035, 0.1439], ["N", 0.7789, 0.0931, 0.9861], ["O", 0.5674, 0.5146, 0.1954], ["O", 0.0427, 0.6839, 0.0148], ["O", 0.0357, 0.2231, 0.3697], ["O", 0.9986, 0.0109, 0.0757], ["La", 0.042, 0.4054, 0.7731], ["La", 0.2304, 0.594, 0.9662], ["La", 0.3415, 0.4486, 0.2314], ["Si", 0.8834, 0.6069, 0.5137], ["O", 0.6633, 0.96, 0.4418], ["O", 0.1195, 0.4276, 0.9396], ["O", 0.4866, 0.7891, 0.4529], ["O", 0.9303, 0.2762, 0.6803], ["N", 0.6981, 0.5413, 0.0109], ["O", 0.1488, 0.9409, 0.7006], ["La", 0.9711, 0.0635, 0.3035], ["La", 0.3916, 0.185, 0.799], ["O", 0.2651, 0.6668, 0.1436], ["O", 0.2501, 0.2461, 0.2017], ["La", 0.5766, 0.3382, 0.0617], ["Si", 0.8104, 0.4711, 0.9591], ["Si", 0.8445, 0.3189, 0.1757], ["Si", 0.2716, 0.9505, 0.3544], ["O", 0.2621, 0.1661, 0.9685], ["O", 0.0869, 0.1106, 0.5687], ["O", 0.7049, 0.281, 0.6284], ["O", 0.2638, 0.8259, 0.298]]}, "structure_after_r2scan": {"lattice_angstrom": [[11.58, -0.087, 0.032], [-0.087, 12.005, -0.045], [0.032, -0.045, 11.69]], "sites_fractional": [["O", 0.8026, 0.4931, 0.5337], ["La", 0.3545, 0.4659, 0.594], ["Si", 0.9776, 0.6642, 0.8818], ["Si", 0.3442, 0.8669, 0.9526], ["La", 0.4735, 0.9829, 0.5328], ["La", 0.25, 0.2223, 0.4013], ["O", 0.7644, 0.6, 0.2465], ["O", 0.3381, 0.3885, 0.4129], ["O", 0.3944, 0.7407, 0.9398], ["N", 0.2801, 0.1083, 0.6191], ["O", 0.3063, 0.4549, 0.796], ["O", 0.7996, 0.0155, 0.6285], ["Si", 0.9143, 0.1078, 0.0247], ["Si", 0.4197, 0.4406, 0.8748], ["O", 0.6028, 0.859, 0.7617], ["Si", 0.555, 0.9588, 0.8427], ["La", 0.1184, 0.8352, 0.1354], ["Si", 0.6712, 0.0269, 0.0555], ["La", 0.127, 0.7274, 0.6107], ["La", 0.6169, 0.1541, 0.3016], ["O", 0.0903, 0.6339, 0.7981], ["O", 0.9542, 0.7774, 0.2306], ["O", 0.4262, 0.6167, 0.35], ["O", 0.4827, 0.2716, 0.2131], ["N", 0.4081, 0.9594, 0.861], ["La", 0.7995, 0.1708, 0.7787], ["La", 0.6892, 0.4696, 0.72], ["O", 0.6166, 0.9278, 0.9689], ["O", 0.1583, 0.9779, 0.4618], ["Si", 0.4129, 0.6768, 0.4804], ["O", 0.8078, 0.1316, 0.4221], ["O", 0.5653, 0.1146, 0.0797], ["Si", 0.1662, 0.0164, 0.5955], ["O", 0.7706, 0.6935, 0.4648], ["O", 0.932, 0.6659, 0.6156], ["La", 0.1279, 0.2964, 0.0561], ["O", 0.515, 0.6075, 0.546], ["La", 0.9902, 0.5659, 0.2188], ["Si", 0.1736, 0.2039, 0.6598], ["O", 0.389, 0.4609, 0.0108], ["O", 0.6072, 0.7111, 0.1372], ["O", 0.7596, 0.3643, 0.8878], ["N", 0.2871, 0.6449, 0.5491], ["Si", 0.6078, 0.2813, 0.5367], ["La", 0.3619, 0.1054, 0.1424], ["O", 0.8996, 0.5412, 0.8771], ["O", 0.1544, 0.4726, 0.1591], ["O", 0.98, 0.5837, 0.4164], ["O", 0.2019, 0.8605, 0.9391], ["La", 0.4131, 0.7731, 0.2254], ["O", 0.7076, 0.9818, 0.183], ["O", 0.9157, 0.3763, 0.2835], ["O", 0.5284, 0.1749, 0.5042], ["O", 0.8769, 0.9296, 0.4289], ["O", 0.5866, 0.0823, 0.793], ["La", 0.1196, 0.0254, 0.8733], ["O", 0.5429, 0.3907, 0.5866], ["La", 0.8933, 0.3064, 0.4883], ["La", 0.5922, 0.6999, 0.9095], ["O", 0.9819, 0.1664, 0.9167], ["O", 0.8937, 0.4084, 0.0679], ["O", 0.7047, 0.65, 0.7556], ["La", 0.7864, 0.7998, 0.6772], ["O", 0.7319, 0.2791, 0.1799], ["O", 0.4783, 0.3168, 0.8725], ["N", 0.3746, 0.0304, 0.3551], ["O", 0.6699, 0.3225, 0.4172], ["O", 0.3574, 0.9085, 0.0875], ["O", 0.1808, 0.2288, 0.7937], ["O", 0.5188, 0.5262, 0.8288], ["La", 0.7757, 0.8072, 0.2891], ["Si", 0.7844, 0.0135, 0.4907], ["La", 0.6268, 0.5207, 0.405], ["Si", 0.6646, 0.5872, 0.1482], ["O", 0.17, 0.0217, 0.2456], ["O", 0.9104, 0.7713, 0.8374], ["O", 0.1755, 0.3195, 0.5901], ["O", 0.9358, 0.2022, 0.1367], ["N", 0.7799, 0.0896, 0.9829], ["O", 0.5698, 0.4972, 0.2004], ["O", 0.0281, 0.6711, 0.0125], ["O", 0.0474, 0.2024, 0.3973], ["O", 0.9986, 0.007, 0.0638], ["La", 0.0684, 0.423, 0.7581], ["La", 0.2249, 0.5957, 0.9741], ["La", 0.3457, 0.4534, 0.2308], ["Si", 0.8744, 0.6091, 0.5025], ["O", 0.6562, 0.97, 0.4493], ["O", 0.1121, 0.4313, 0.9346], ["O", 0.4456, 0.8066, 0.4555], ["O", 0.9267, 0.3123, 0.6875], ["N", 0.7079, 0.5405, 0.0193], ["O", 0.1513, 0.9127, 0.6797], ["La", 0.9791, 0.0603, 0.3051], ["La", 0.3884, 0.154, 0.8153], ["O", 0.2572, 0.6851, 0.1445], ["O", 0.2503, 0.2619, 0.2063], ["La", 0.5834, 0.3367, 0.059], ["Si", 0.8156, 0.4663, 0.9637], ["Si", 0.863, 0.3181, 0.1728], ["Si", 0.2472, 0.9616, 0.3461], ["O", 0.2535, 0.1314, 0.9781], ["O", 0.0663, 0.1094, 0.6357], ["O", 0.709, 0.2633, 0.629], ["O", 0.2365, 0.8317, 0.3149]]}, "run_times": ["r²SCAN and HSE06 on the channel's crystal in our DFT code (8 atoms): 8 s on 16 vCPUs (Intel Xeon).", "melt, quench and vibrations of the glass with PET-MAD, 6 runs (105 atoms): 1,453 to 2,570 s each on 4 vCPUs (AMD EPYC, Intel Xeon).", "r²SCAN relaxation of the glass in our DFT code, 6 runs (105 atoms): 165 to 677 s each on 16 vCPUs (AMD EPYC).", "levels of the glass in our DFT code, once with HSE06 and twice with dielectric-dependent PBE0, 6 runs (105 atoms): 251 to 598 s each on 16 vCPUs (AMD EPYC, Intel Xeon).", "melt and quench of the insulator on the channel with PET-MAD, 10 runs (271 atoms): 1,059 to 2,061 s each on 16 vCPUs (AMD EPYC).", "r²SCAN relaxation of the stack in our DFT code, 10 runs (367 atoms): 208 to 428 s each on 16 vCPUs (AMD EPYC, Intel Xeon)."]}